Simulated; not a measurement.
{"formula": "Hf6NbSn2", "space_group": "P-62m", "property": "Bader charges", "method": {"name": "r²SCAN, with Bader's analysis of the density", "program": "our DFT code", "known_error": "In our tests on over 100 crystals, our DFT code's and VASP's mean charges of an element differed by 0.01 e in the median, and by about 0.3 e at most, in perchlorates, where our DFT code's match a calculation with all the electrons."}, "notes": ["Sites are numbered by element in the order of the structure's list, and are given only where an element's atoms differ by 0.05 e or more.", "A Bader charge is not an oxidation state: in a salt it's usually smaller, and in an alloy it also counts how the atoms share the space.", "Our own script averages the atoms' charges, and gives any maximum of the density on a bond between two like atoms of a non-metal or metalloid to those atoms.", "Electrons between the atoms, as in an electride, count as an atom's unless the density has a maximum there.", "The values leave out spin–orbit coupling."], "structure": {"cell": {"a": 7.668, "c": 3.893}, "sites": [["Hf", "3f", 0.3998, 0, 0], ["Hf", "3g", 0.7524, 0, 0.5], ["Nb", "1a", 0, 0, 0], ["Sn", "2d", "1/3", "2/3", 0.5]], "relaxed_in": "r²SCAN", "starting_structure": "a calculated one from the Alexandria database"}, "values": {"mean_charges_e": {"Hf": 0.95, "Nb": -1.98, "Sn": -1.85}, "charges_of_unlike_sites_e": {"Hf1": 1.08, "Hf2": 0.81}, "mean_basin_volumes_Å3": {"Hf": 18.4, "Nb": 26.9, "Sn": 30.6}}, "ground_state": {"method": "r²SCAN", "program": "our DFT code", "energy_above_hull_meV_per_atom": 57, "magnetic_order": "none"}, "run_times": {"this_property": ["Our DFT code, r²SCAN single point with Bader charges (9 atoms, 637 k-points): 2.4 min on 4 vCPUs (Intel Xeon)."]}}